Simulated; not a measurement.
{"formula": "BaSnSi3O9", "space_group": "P-6c2", "property": "point defect", "of": {"defect": "K on Ba's site"}, "method": {"name": "r²SCAN supercell at one k-point, searched from several starting structures in PBEsol, corrected for its size, and set against HSE06's band edges", "program": "VASP 6.6.1, with our DFT code for the band edges and the permittivity, and pydefect 0.10.1 for the correction", "known_error": "Twenty-four acceptors' levels were 0.26 eV from measured ones on average, and mostly too deep, and localised holes were up to 0.8 eV too deep; formation energies were 0.5 eV off for Schottky and Frenkel pairs, nearly all in halides, and a like calculation of neutral oxygen vacancies was 0.8 eV off."}, "notes": ["Charges from +1 to −1 were calculated, in a supercell of 84 atoms whose images lie 9.9 Å apart. There, at one mean-value k-point, away from Γ, VASP relaxed eight defect structures with PBEsol, and then, with r²SCAN, the best at each charge that the defect held. A relaxation stops, often at its first step in the second functional, once it is predicted to gain under 4 meV more in the first or 8 meV in the second, and that gain is counted. One that runs out of steps may have up to 50 meV left. The size correction (after Kumagai and Oba) uses a static permittivity of 7.2 to 8.1 by axis.", "The remaining notes are on the crystal's structure and ground state.", "The gap in r²SCAN is typically 20 to 30% too narrow, by our tests."], "caution": "Some of these results are doubtful; see the notes after them.", "values": {"host_band_gap_eV": 5.8, "stable_charges": [0, -1], "further_charges_may_be_stable": true, "transition_levels": [{"charges": "0/-1", "above_valence_band_eV": 1.39, "below_conduction_band_eV": 4.41, "kind": "hole localised at the defect"}], "formation_energy_with_fermi_level_at_valence_band_top_eV": {"0": 1.79, "-1": 3.17}, "formation_energy_with_fermi_level_in_mid_gap_eV": 0.27, "growth_for_these_energies": {"favours_the_defect": "most", "chemical_potentials_from_elements_at_0_K_eV": {"K": -3.1, "Ba": -6.42}, "in_equilibrium_with": ["O₂ gas at 1000 K and 1 bar", "solid SnO₂ from the Materials Project", "solid K₂SnSi₆O₁₅ (structure by analogy)"]}, "unpaired_electrons": {"0": 1, "-1": 0}, "capture_of_a_carrier": {"charge_before": 0, "captures": "electron", "zero_phonon_line_eV": 4.41, "relaxation_energy_eV": 1.32, "mean_phonon_energy_meV": 75, "huang_rhys_factor": 17.6, "classical_barrier_to_nonradiative_capture_eV": 1.81, "emission_peak_if_radiative_eV": 3.09, "emission_width_at_300_K_eV": 0.78}}, "structure": {"cell": {"a": 6.753, "c": 9.888}, "sites": [["Ba", "2a", 0, 0, 0], ["Sn", "2c", "1/3", "2/3", 0], ["Si", "6k", 0.4479, 0.0503, 0.25], ["O", "6k", 0.4173, 0.2774, 0.25], ["O", "12l", 0.0873, 0.41, 0.1144]], "relaxed_in": "r²SCAN", "starting_structure": "a measured one from the Crystallography Open Database"}, "ground_state": {"method": "r²SCAN", "program": "our DFT code", "energy_above_hull_meV_per_atom": 0, "magnetic_order": "none"}, "notes_on_the_results": {"notes": ["Aligned by the mean electrostatic potential, HSE06's valence-band top lies 0.86 eV below r²SCAN's, and its conduction-band bottom 0.29 eV above r²SCAN's, whose gap is 4.65 eV with the supercell's settings. These values leave out spin–orbit coupling, which hardly changes the ground state's gap. Unless it is said below, a deep level stays put while those edges move, so its depth changes by that edge's shift.", "At the level (0/−1) the hole is localised on a single O (one with 1 K, 1 Si and 1 Sn neighbours). Its energy is taken from the orbital that it empties, in the distorted cell with that orbital filled, since r²SCAN would spread it out, and moves with the valence-band top from r²SCAN to HSE06. It isn't known whether the defect can turn positive, since no starting structure put a second hole into the first one's distortion.", "At a charge of −1, it has 6 O at 2.81 Å, where Ba had 6 O at 2.77 Å. At a charge of 0 the defect has the localised hole. 76% of its orbital is on one O, with 12% on another O nearby. The first O's bond to Si, of 1.60 Å, lengthens by 0.07 Å, its bond to Sn, of 2.01 Å, lengthens by 0.18 Å, and its bond to K, of 2.81 Å, lengthens by 0.12 Å.", "At a charge of 0 the defect can capture an electron from the conduction-band bottom, which frees 4.41 eV. The atoms then move, by 2.6 amu^½ Å in mass-weighted distance, and give 1.32 eV to phonons, so the emission peaks at 3.09 eV. Of that relaxation, 0.40 eV is the correction for the cell's size, mostly for the ions' polarisation beyond it. The motion and its forces are only those within the cell. By the forces that set off that motion, the phonons' mean energy is 75 meV, and so the Huang–Rhys factor is 18. That makes the band 0.74 eV wide at half its height in the cold, and 0.78 eV at 300 K. The two states' parabolas cross 1.8 eV up, which is the classical barrier to capture without light. Any error in HSE06's gap passes into these energies. Stiff modes rule the phonons' mean energy, so the Huang–Rhys factor is a lower bound. The electron is taken from its band's edge, though by this method it first traps itself in this crystal, by 0.31 eV, which would lower the zero-phonon line by as much. In our tests in GaN, this method's emission peaks were 0.15 to 0.9 eV too low.", "By this method a hole also traps itself in the perfect crystal, by 0.74 eV, so no more than the rest of its depth binds it to the defect.", "O₂ is taken as no richer than at 1000 K and 1 bar, and all else is at 0 K. With the Fermi level less than 2.62 eV below the conduction-band bottom its energy is below zero, so it would form until it had pushed the Fermi level back.", "Only the nearest neighbours are listed, so longer bonds may be left out. HSE06 often makes so wide a gap too narrow, by a few tenths of an eV or, in the widest, by over 2 eV, so levels may lie further from one edge or both than is given, and one just inside the true gap may be missed. The edges' error also passes into the formation energies of charged states, and of those with a shallow or localised carrier."]}, "run_times": {"this_property": ["Our DFT code, r²SCAN single point (28 atoms, 48 k-points): 6 s on 16 vCPUs (AMD EPYC).", "Our DFT code, HSE06 single point with band energies (28 atoms, 18 k-points, bands at 1 k-point): 85 s on 16 vCPUs (AMD EPYC).", "Our DFT code, r²SCAN single point with band energies (28 atoms, 75 k-points, bands at 4 k-points): 21 s on 4 vCPUs (AMD EPYC).", "Our DFT code, r²SCAN DFPT Γ-point phonons, permittivity and Born charges with their ground state (28 atoms, 48 k-points, further k-points of its own for the field's response): 3.0 min on 4 vCPUs (AMD EPYC 9R45).", "pydefect, finite-size charge corrections, 12 runs: 2 to 4 s each on 4 vCPUs (AMD EPYC), summing to 33 s.", "Its runs, timed or not, include those on the perfect crystal, and any on an element, but not those behind its hull of competing phases."]}}